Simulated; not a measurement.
{"formula": "SiO2", "space_group": "C2/c", "property": "point defect", "of": {"defect": "interstitial H"}, "method": {"name": "r²SCAN supercell at one k-point, searched from several starting structures in PBEsol, corrected for its size, and set against HSE06's band edges", "program": "VASP 6.6.1, with our DFT code for the band edges and the permittivity, and pydefect 0.10.1 for the correction", "known_error": "Hydrogen's levels were 0.07 eV from measured ones on average in eight semiconductors, though in wide gaps it came out deep where a shallow state is also seen; formation energies were 0.5 eV off for Schottky and Frenkel pairs, nearly all in halides, and a like calculation of neutral oxygen vacancies was 0.8 eV off."}, "notes": ["Charges from +1 to −1 were calculated, in a supercell of 96 atoms whose images lie 11.3 Å apart. There, at one mean-value k-point, away from Γ, VASP relaxed twelve defect structures with PBEsol, and then, with r²SCAN, the best at each charge that the defect held. A relaxation stops, often at its first step in the second functional, once it is predicted to gain under 4 meV more in the first or 8 meV in the second, and that gain is counted. One that runs out of steps may have up to 50 meV left. The size correction (after Kumagai and Oba) uses a static permittivity of 5.0 to 5.2 by axis.", "Only its likeliest places were calculated, so a lower one may have been missed. Only the nearest neighbours are listed, so longer bonds may be left out. HSE06 often makes so wide a gap too narrow, by a few tenths of an eV or, in the widest, by over 2 eV, so levels may lie further from one edge or both than is given, and one just inside the true gap may be missed. The edges' error also passes into the formation energies of charged states, and of those with a shallow or localised carrier.", "The remaining notes are on the crystal's structure and ground state.", "The measured crystal that matches it was made under high pressure, and may be only metastable at normal pressure.", "A real form can lie above another if it is made at high pressure or temperature. DFT can also misrank two forms, as r²SCAN puts rutile above anatase, and hcp Co above bcc.", "The gap in r²SCAN is typically 20 to 30% too narrow, by our tests."], "caution": "The crystal's structure or ground state is in some doubt; see the notes after the results.", "values": {"host_band_gap_eV": 7.71, "stable_charges": [1, -1], "transition_levels": [{"charges": "+1/-1", "above_valence_band_eV": 4.96, "below_conduction_band_eV": 2.74}], "formation_energy_with_fermi_level_at_valence_band_top_eV": {"+1": -2.07, "0": 3.65, "-1": 7.85}, "formation_energy_with_fermi_level_in_mid_gap_eV": 1.78, "growth_for_these_energies": {"favours_the_defect": "most", "chemical_potentials_from_elements_at_0_K_eV": {"H": -0.71}, "in_equilibrium_with": ["H₂ gas at 1000 K and 1 bar"]}}, "structure": {"cell": {"a": 7.148, "b": 12.396, "c": 7.134, "beta": 119.56}, "sites": [["Si", "8f", 0.1822, 0.1415, 0.0725], ["Si", "8f", 0.216, 0.4081, 0.4588], ["O", "4c", 0.25, 0.25, 0], ["O", "4e", 0, 0.3659, 0.25], ["O", "8f", 0.0759, 0.1261, 0.5606], ["O", "8f", 0.209, 0.4617, 0.977], ["O", "8f", 0.2343, 0.3536, 0.6721]], "relaxed_in": "r²SCAN", "starting_structure": "a measured one from the Crystallography Open Database"}, "ground_state": {"method": "r²SCAN", "program": "our DFT code", "energy_above_hull_meV_per_atom": 14, "magnetic_order": "none"}, "notes_on_the_results": {"notes": ["Aligned by the mean electrostatic potential, HSE06's valence-band top lies 0.88 eV below r²SCAN's, and its conduction-band bottom 0.29 eV above r²SCAN's, whose gap is 6.53 eV with the supercell's settings. Unless it is said below, a deep level stays put while those edges move, so its depth changes by that edge's shift.", "The level (+1/−1) takes more than one electron at once (negative U), and there the charge 0 lies 0.76 eV higher.", "At a charge of +1, it has 2 O at 1.13 to 1.35 Å. At a charge of −1, it has 2 Si at 1.64 to 1.84 Å.", "H₂ is taken as no richer than at 1000 K and 1 bar, and all else is at 0 K. Steam and hydrogen's other gaseous compounds are counted only as solids at 0 K, so in a crystal that hydrogen reduces easily the true formation energy is higher. With the Fermi level less than 2.07 eV above the valence-band top its energy is below zero, so it would form until it had pushed the Fermi level back.", "The remaining notes are on the crystal's structure and ground state.", "The crystal lies 14 meV per atom above another structure of this formula, a measured one (COD 9005017) in space group P3_221."]}, "run_times": {"this_property": ["Our DFT code, r²SCAN single point (24 atoms, 40 k-points): 9 s on 4 vCPUs (Intel Xeon Platinum 8488C).", "Our DFT code, HSE06 single point with band energies (24 atoms, 3×3×3 k-mesh, bands at 1 k-point): 50 s on 16 vCPUs (Intel Xeon).", "Our DFT code, r²SCAN single point with band energies (24 atoms, 4×4×4 k-mesh, bands at 4 k-points): 15 s on 4 vCPUs (Intel Xeon 6975P-C).", "Our DFT code, r²SCAN DFPT Γ-point phonons, permittivity and Born charges with their ground state (24 atoms, 40 k-points, further k-points of its own for the field's response): 2.4 min on 4 vCPUs (Intel Xeon 6975P-C).", "pydefect, finite-size charge corrections, 12 runs: 2 to 3 s each on 4 vCPUs (AMD EPYC), summing to 26 s.", "Its runs, timed or not, include those on the perfect crystal, and any on an element, but not those behind its hull of competing phases."]}}